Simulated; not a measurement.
{"formula": "SrF2", "space_group": "Fm-3m", "property": "the optical frequencies, with the atoms that move in each", "method": {"name": "lattice dynamics at Γ, starting from the crystal as relaxed in rVV10", "program": "VASP 6.6.1", "run_in": "rVV10", "as_run": ["VASP calculated the vibrations at Γ from displacements in rVV10, for the relaxed crystal."], "in_general": "The harmonic frequencies at the zone centre of the primitive cell are calculated in the ground state's own method and magnetic order, for a metal or an insulator. They leave out the longitudinal shift, anharmonicity and the rest of the zone, so they can't show that a crystal is stable. Against 15 or more crystals' measurements, r²SCAN's and HSE06's highest frequency was typically 2 or 3% off, more if soft. Our DFT code gives the force constants, or VASP the forces on displaced atoms, from which our own scripts take them. The scripts impose the crystal's symmetry and the acoustic sum rule, and find the modes."}, "notes": ["VASP calculated the vibrations at Γ from displacements in rVV10, for the relaxed crystal."], "structure": {"cell": {"a": 5.825}, "sites": [["Sr", "4a", 0, 0, 0], ["F", "8c", 0.25, 0.25, 0.25]], "relaxed_in": "rVV10", "starting_structure": "a measured one from the Crystallography Open Database"}, "values": {"lowest_optical_vibration_at_Γ_in_cm⁻¹": 220, "highest_vibration_at_Γ_without_the_longitudinal_shift_in_cm⁻¹": 286}, "notes_on_the_results": {"notes": ["Optical vibrations at Γ in cm⁻¹, each with the element that has the largest share of its kinetic energy: 220 (×3, 70% F), 286 (×3, 100% F). In a polar crystal these are the transverse frequencies.", "Each element's frequency in cm⁻¹, if one of its atoms moved in every primitive cell, all in step, with the other atoms held, as a root mean square over sites and directions: Sr 121 and F 241. The root mean square of all the frequencies at Γ, with the three acoustic ones as zero, is 209 cm⁻¹."]}, "run_times": {"this_calculation": ["VASP, rVV10 forces in one displaced cell for Γ phonons, 2 runs (3 atoms, 6×6×6 k-mesh): 25 to 28 s each on 16 vCPUs (AMD EPYC)."]}}